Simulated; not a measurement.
{"formula": "CaSe", "space_group": "Fm-3m", "property": "point defect", "of": {"defect": "Br on Se's site"}, "method": {"name": "r²SCAN+rVV10 supercell at one k-point, searched from several starting structures in PBEsol, corrected for its size, and set against HSE06's band edges", "program": "VASP 6.6.1, with our DFT code for the band edges and the permittivity, and pydefect 0.10.1 for the correction"}, "notes": ["Charges from +1 to −1 were calculated, in a supercell of 54 atoms whose images lie 12.5 Å apart. There, at one mean-value k-point, away from Γ, VASP relaxed nine defect structures with PBEsol, and then, with r²SCAN+rVV10, the best at each charge that the defect held. A relaxation stops, often at its first step in the second functional, once it is predicted to gain under 4 meV more in the first or 8 meV in the second, and that gain is counted. One that runs out of steps may have up to 50 meV left. The size correction (after Kumagai and Oba) uses a static permittivity of 10.8.", "The remaining notes are on the crystal's structure and ground state.", "The gap in r²SCAN+rVV10 is typically 20 to 30% too narrow, by our tests."], "caution": "Some of these results are doubtful; see the notes after them.", "structure": {"cell": {"a": 5.908}, "sites": [["Ca", "4a", 0, 0, 0], ["Se", "4b", 0.5, 0.5, 0.5]], "relaxed_in": "r²SCAN+rVV10", "starting_structure": "a measured one from the Crystallography Open Database"}, "values": {"host_band_gap_eV": 2.97, "stable_charges": [1, 0], "transition_levels": [{"charges": "+1/0", "above_valence_band_eV": 2.92, "below_conduction_band_eV": 0.05, "kind": "shallow donor"}], "formation_energy_with_fermi_level_at_valence_band_top_eV": {"+1": -2.73, "0": 0.19}, "formation_energy_with_fermi_level_in_mid_gap_eV": -1.24, "growth_for_these_energies": {"favours_the_defect": "most", "chemical_potentials_from_elements_at_0_K_eV": {"Br": -3.44, "Se": -4.67}, "in_equilibrium_with": ["elemental Ca", "solid Ca₂SeBr₂ from Alexandria"]}}, "ground_state": {"method": "r²SCAN+rVV10", "program": "our DFT code", "energy_above_hull_meV_per_atom": 0, "magnetic_order": "none"}, "notes_on_the_results": {"notes": ["Aligned by the mean electrostatic potential, HSE06's valence-band top lies 0.29 eV below r²SCAN+rVV10's, and its conduction-band bottom 0.22 eV above r²SCAN+rVV10's, whose gap is 2.45 eV with the supercell's settings. Unless it is said below, a deep level stays put while those edges move, so its depth changes by that edge's shift.", "The level (+1/0) is shallow: no deeper state of its electron was found by a search that began in PBEsol, and a hydrogen-like model with a calculated band mass of 0.39 free-electron masses binds it by roughly 0.046 eV.", "At a charge of +1, it has 6 Ca at 3.08 Å, where Se had 6 Ca at 2.95 Å.", "At a charge of −1 the extra electrons spread widely from each of the search's usual starting structures that settled in PBEsol, whose conduction band lies too low. So three distorted starting structures were relaxed again at a k-point where that band lies 0.27 eV higher. None gave a settled structure with those electrons localised in the gap. A DX centre isn't ruled out.", "Br₂ is taken as no richer than at 1000 K and 1 bar, and all else is at 0 K. With the Fermi level less than 2.73 eV above the valence-band top its energy is below zero, so it would form until it had pushed the Fermi level back.", "Only the nearest neighbours are listed, so longer bonds may be left out. HSE06 often makes so wide a gap too narrow, by a few tenths of an eV or, in the widest, by over 2 eV, so levels may lie further from one edge or both than is given, and one just inside the true gap may be missed. The edges' error also passes into the formation energies of charged states, and of those with a shallow or localised carrier."], "on_the_method": {"known_error": "Twenty donors' levels were 0.15 eV from measured ones on average, but the seven deeper than 0.1 eV were 0.4 off and the worst 1.4; formation energies were 0.5 eV off for Schottky and Frenkel pairs, nearly all in halides, and a like calculation of neutral oxygen vacancies was 0.8 eV off."}}, "run_times": {"this_property": ["Our DFT code, r²SCAN single point, 2 runs (2 atoms): 4 s (6×6×6 k-mesh) and 4 s (9×9×9 k-mesh) on 4 vCPUs (AMD EPYC).", "Our DFT code, r²SCAN single point with band energies, 2 runs (2 atoms, 6×6×6 k-mesh): 4 s (bands at 46 k-points) and 4 s (bands at 6 k-points) on 4 vCPUs (AMD EPYC).", "Our DFT code, HSE06 single point (2 atoms, 6×6×6 k-mesh): 4 s on 16 vCPUs (AMD EPYC).", "Our DFT code, r²SCAN single point with band energies (2 atoms, 7×7×7 k-mesh, bands at 4 k-points): 4 s on 4 vCPUs (AMD EPYC).", "Our DFT code, r²SCAN DFPT Γ-point phonons, permittivity and Born charges with their ground state (2 atoms, 6×6×6 k-mesh, further k-points of its own for the field's response): 11 s on 4 vCPUs (AMD EPYC).", "pydefect, finite-size charge corrections, 8 runs: 2 to 3 s each on 4 vCPUs (AMD EPYC), summing to 22 s.", "Its runs, timed or not, include those on the perfect crystal, and any on an element, but not those behind its hull of competing phases."]}}